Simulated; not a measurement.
{"formula": "FeCl3", "space_group": "R-3", "property": "lattice thermal conductivity", "of": {"temperature_K": 300}, "method": {"name": "the phonons' Boltzmann equation with three-phonon, four-phonon and isotope scattering but none by spins, and wave-like tunnelling between branches, on forces from r²SCAN+U+rVV10", "program": "The DFT code, phono3py 4.13 and FourPhonon 1.3, with our own scripts for the force constants", "known_error": "In our test of r²SCAN+rVV10 near 300 K on 14 crystals of layers or chains, and none of molecules, it was typically a factor of 1.4 from the measured value, and mostly too high. None of those was a metal or a magnet, or held hydrogen."}, "notes": ["The conductivity is a mean over directions, for the perfect lattice as it is at 0 K, whether or not that survives to this temperature.", "The force constants were fitted to the forces in 84 randomly displaced supercells, with Born charges found by perturbation theory with PBEsol+U, on the crystal as relaxed in that, with a U of 3.5 eV on Fe.", "Across weak bonds the value is the least sure: in three layered crystals, other random supercells moved it by 11 to 24%, and the ratio of the best direction to the worst by up to 37%.", "The forces are those of the antiferromagnetic state that was calculated, at 0 K. Heat that the spins carry is left out, and so is their scattering of phonons. That scattering would lower the lattice's part, above all where the spins are disordered. In our test at 300 K, MnF₂, MnO and MnTe, and NiO and Fe₂O₃ with a U, came out at 0.7 to 1.4 times their measured conductivities, but Cr₂O₃ at 3.4 times.", "The strongest bonds set the cubic forces' share, which says little of a loosely held atom.", "The carriers' medians are weighted by the heat that each mode carries, and that of the free path needn't be the product of the other two. These medians follow whichever modes still carry the heat, so more scattering can raise them.", "The carriers' speed along a direction is only its part that way, and the figures that name no direction are of the mean.", "Branches are counted from the lowest at each wavevector.", "The phonons' mesh has 1,089 wavevectors, and a listed mode's share of the heat is that of all its equivalent wavevectors together. The modes nearest Γ also stand for the longer waves that the mesh misses, so their shares, and those of the lowest frequencies, depend on the mesh.", "Tunnelling between branches is in the conductivity, and is left out of the shares of the heat and of the medians.", "The heat capacity and the diffusivity too are the vibrations' alone.", "Wavevectors q are in the reciprocal axes of the conventional cell.", "The remaining notes are on the crystal's structure and ground state.", "In our tests on five chlorides and bromides, the gap in r²SCAN with a U was up to 1.5 eV too narrow.", "r²SCAN+U+rVV10 can choose the wrong magnetic order, or give one to a crystal that really has none."], "caution": "Some of these results are doubtful; see the notes after them.", "structure": {"cell": {"a": 6.071, "c": 17.353}, "sites": [["Fe", "6c", 0, 0, 0.1665], ["Cl", "18f", 0.0006, 0.3556, 0.4212]], "relaxed_in": "r²SCAN+U+rVV10 (U = 2.5 eV on Fe)", "starting_structure": "a measured one from the Crystallography Open Database"}, "values": {"conductivity_W_per_m_K": 3.4, "conductivity_by_axis_W_per_m_K": {"a": 4.6, "b": 4.6, "c": 0.83}, "isotopically_pure_conductivity_W_per_m_K": 3.4, "conductivity_in_100_nm_grains_W_per_m_K": 2.5, "conductivity_by_axis_within_one_100_nm_grain_W_per_m_K": {"a": 3.4, "b": 3.4, "c": 0.66}, "frequency_below_which_heat_is_carried_in_100_nm_grains_cm-1": {"50%": 56, "90%": 144}, "percent_of_heat_by_the_lowest_three_branches_in_100_nm_grains": 76, "lattice_thermal_diffusivity_mm2_per_s": 2.0, "isochoric_heat_capacity_MJ_per_m3_K": 1.66, "heat_carriers": {"median_free_path_nm": 22, "median_speed_km_per_s": 2.3, "median_lifetime_ps": 7.8, "percent_of_heat_capacity_that_carries_half_the_heat": 1.9}, "heat_carriers_along_the_best_direction": {"median_speed_km_per_s": 2.0, "median_lifetime_ps": 7.5, "percent_of_heat_capacity_that_carries_half_the_heat": 1.1}, "heat_carriers_along_the_worst_direction": {"median_speed_km_per_s": 1.6, "median_lifetime_ps": 11, "percent_of_heat_capacity_that_carries_half_the_heat": 0.33}, "frequency_below_which_heat_is_carried_cm-1": {"50%": 49, "90%": 126}, "percent_of_heat_by_frequency_cm-1": {"0 to 20": 9, "20 to 40": 30, "40 to 60": 23, "60 to 80": 16, "80 to 100": 9, "100 to 120": 2, "120 to 140": 3, "140 to 160": 4, "over 160": 4}, "percent_of_heat_by_branch": {"1": 17, "2": 25, "3": 39, "4": 5, "5": 1, "6": 1, "7 to 24": 11}, "modes_that_carry_the_most_heat": [{"branch": 3, "at": "q = (1/11, 0, 0)", "equivalent_wavevectors": 6, "frequency_cm-1": 26, "speed_km_per_s": 4.4, "lifetime_ps": 56, "percent_of_heat": 7.5}, {"branch": 2, "at": "q = (1/11, 0, 0)", "equivalent_wavevectors": 6, "frequency_cm-1": 15, "speed_km_per_s": 2.5, "lifetime_ps": 80, "percent_of_heat": 3.5}, {"branch": 3, "at": "q = (0, 1/11, 1/3)", "equivalent_wavevectors": 6, "frequency_cm-1": 28, "speed_km_per_s": 4.0, "lifetime_ps": 25, "percent_of_heat": 2.6}, {"branch": 3, "at": "q = (1/11, 0, 1/3)", "equivalent_wavevectors": 6, "frequency_cm-1": 28, "speed_km_per_s": 4.0, "lifetime_ps": 24, "percent_of_heat": 2.5}, {"branch": 3, "at": "q = (1/11, 1/11, 0)", "equivalent_wavevectors": 6, "frequency_cm-1": 44, "speed_km_per_s": 4.1, "lifetime_ps": 17, "percent_of_heat": 1.6}, {"branch": 3, "at": "q = (2/11, −1/11, 1/3)", "equivalent_wavevectors": 6, "frequency_cm-1": 44, "speed_km_per_s": 3.9, "lifetime_ps": 16, "percent_of_heat": 1.3}, {"branch": 2, "at": "q = (1/11, 1/11, 0)", "equivalent_wavevectors": 6, "frequency_cm-1": 26, "speed_km_per_s": 2.5, "lifetime_ps": 35, "percent_of_heat": 1.3}, {"branch": 1, "at": "q = (0, 1/11, 1/3)", "equivalent_wavevectors": 6, "frequency_cm-1": 17, "speed_km_per_s": 2.3, "lifetime_ps": 35, "percent_of_heat": 1.2}], "heat_capacity_weighted_anharmonic_linewidth_percent_of_frequency": 2.9, "cubic_forces_at_classical_thermal_displacements_percent_of_harmonic": 19, "four_phonon_percent_of_heat_carrying_phonons_scattering": 10, "tunnelling_percent_of_conductivity": 5}, "ground_state": {"method": "r²SCAN+U+rVV10", "program": "dft", "energy_above_hull_meV_per_atom": 0, "magnetic_order": "antiferromagnetic"}, "notes_on_the_results": {"notes": ["The conductivity would be 12% higher without four-phonon scattering, and 6% lower in the relaxation-time approximation.", "Our own correction for the longest sound waves, which phono3py's mesh samples poorly, gives 9% of the conductivity.", "The grains' walls are taken to scatter every phonon. The conductivity in grains includes 0.17 W/(m K) of tunnelling, which was calculated again with the walls' scattering added to the modes' widths. The values by axis within one grain include tunnelling.", "Tunnelling isn't calculated again for the mean values without four-phonon scattering and with one isotope of each element, but is held at 0.17 W/(m K).", "By the fitted force constants, the lowest optical mode at Γ is 101 cm⁻¹, with 100% of its kinetic energy on Cl; and the lowest mode of the waves that double the cell, at q = (0, 0, 3/2), is 27 cm⁻¹, moving the atoms mostly perpendicular to c, with 63% of its kinetic energy on Cl and 37% on Fe. Under 40 cm⁻¹ the fit can be off by tens of cm⁻¹, and can hide a weak instability. A mode can be low because its atoms are heavy, so these shares needn't show which atom is held most loosely.", "A separate calculation of its harmonic spectrum, by frozen waves, found no imaginary mode at its own wavevectors."]}, "run_times": {"this_property": ["Drawing of randomly displaced supercells: 1 s on 4 vCPUs (Intel Xeon).", "r²SCAN+U+rVV10 single point, 88 runs (spin-polarised): from 7 s (48 atoms, 2 k-points) to 45 s (80 atoms, 6 k-points) on 16 vCPUs (AMD EPYC), summing to 26 min.", "PBEsol+U single point (16 atoms, 32 k-points, spin-polarised): 13 s on 4 vCPUs (AMD EPYC).", "PBEsol+U relaxation, 3 runs (16 atoms, spin-polarised): from 6 s (32 k-points, 2 steps) to 11 s (100 k-points, 2 steps) on 16 vCPUs (AMD EPYC), summing to 28 s.", "PBEsol+U single point with band energies, 3 runs (16 atoms, 100 k-points, spin-polarised): from 9 s (bands at 15 k-points) to 15 s (bands at 50 k-points) on 16 vCPUs (AMD EPYC), summing to 38 s.", "PBEsol+U DFPT permittivity and Born charges with their ground state (16 atoms, 49 k-points, further k-points of its own for the field's response, spin-polarised): 30 s on 16 vCPUs (AMD EPYC).", "phono3py and FourPhonon, phonon Boltzmann transport with three-phonon scattering and randomly sampled four-phonon processes, after a fit of force constants to given forces (8 atoms, 1,089 three-phonon q-points): 2.0 min on 16 vCPUs (AMD EPYC).", "Together these used 7.9 vCPU-hours."]}}